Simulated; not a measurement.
{"formula": "EuGaTeO6", "space_group": "P312", "property": "band gap", "method": {"name": "HSE06, without phonons or spin–orbit coupling", "program": "dft", "known_error": "We have no test on trivalent europium, whose empty 4f level may set the gap, and in our tests on three chalcogenides of divalent europium, whose gaps start from 4f levels, HSE06 was 1 to 1.5 eV narrower than the measured gap."}, "notes": ["The least direct gap is taken within one spin.", "HSE06's band edges were sought on its k-mesh, at points where the ground state's bands lie at or near their edges, and where its own levels pointed to a narrower gap. So a place that symmetry doesn't fix is usually taken from those bands, and is only rough.", "Spin–orbit coupling, which is left out, splits a partly filled f shell, and may change this gap markedly.", "Coordinates of k are in the reciprocal axes of the conventional cell.", "The remaining notes are on the crystal's structure and ground state.", "r²SCAN puts Eu's filled 4f levels too high, which narrows the gap of a compound of divalent Eu or closes it, and its volume can be 5% too small. It also binds trivalent Eu too weakly, by about 0.6 eV for each Eu atom beyond its usual error, in our test against measurement.", "r²SCAN can choose the wrong magnetic order, or give one to a crystal that really has none."], "caution": "The crystal's structure or ground state is in some doubt; see the notes after the results.", "structure": {"cell": {"a": 5.122, "c": 5.02}, "sites": [["Eu", "1a", 0, 0, 0], ["Ga", "1d", "1/3", "2/3", 0.5], ["Te", "1f", "2/3", "1/3", 0.5], ["O", "6l", 0.3704, 0.0081, 0.7149]], "relaxed_in": "r²SCAN", "starting_structure": "a calculated one, made by putting other elements into a structure from the Materials Project or the Crystallography Open Database and relaxing it with the learned potential PET-OMat"}, "values": {"band_gap_eV": 3.26, "gap_type": "indirect", "valence_top_at": "near k = (0.25, 0, 0)", "conduction_bottom_at": "near k = (0.35, −0.17, 0.27)", "least_direct_gap_eV": 3.31, "least_direct_gap_at": "near k = (0.25, 0, 0)", "band_gap_with_spin_orbit_eV": null}, "ground_state": {"method": "r²SCAN", "program": "dft", "energy_above_hull_meV_per_atom": 0, "band_gap_eV": 0.52, "band_gap_with_spin_orbit_eV": 0.53, "magnetic_order": "ferromagnetic"}, "notes_on_the_results": {"notes": ["Both edges belong to the majority spin.", "HSE06 with spin–orbit coupling isn't set up here for magnets. The change that the coupling makes in r²SCAN would leave a gap of 3.27 eV, but what it does to this partly filled shell there needn't hold in HSE06.", "The remaining notes are on the crystal's structure and ground state.", "Its Eu has a moment of about 6 μB, which marks it as trivalent, or nearly so. The real trivalent ion has no moment in its ground state, since its orbital moment, which is left out here, cancels its spin. r²SCAN also puts its one empty majority-spin 4f level at or just above the Fermi level, which closes any real gap or makes it far too narrow.", "A distortion to a lower symmetry strains the crystal by up to 0.7% and shifts atoms by up to 0.01 Å, which is averaged out in the structure that is given."]}, "run_times": {"this_property": ["HSE06 single point with band energies (9 atoms, 4×4×4 k-mesh, bands at 7 k-points, spin-polarised): 37 s on 16 vCPUs (AMD EPYC 9R45)."]}}